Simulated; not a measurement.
{"formula": "Cs3PaU2O9", "space_group": "P-3m1", "property": "magnetic ground state among collinear orders", "method": {"name": "r²SCAN", "program": "dft", "known_error": "On compounds of Ce, Yb and the actinides in our tests, it told rightly whether a magnet has a net moment or is an antiferromagnet in 29 of 41, and gave moments to 30 of 43 that have no magnetic order. Its competing phases and elements may have used any of our builds. Put on one zero, their energies agreed within 0.13 meV per atom in nine of ten, but about one magnetic run in fifty ended in another state."}, "notes": ["The moments are spins alone, and a site's is that within a sphere whose radius is about 0.4 of its atom's shortest bond.", "The values with spin–orbit coupling rest on a further run, with no atom moved and the spins started along c. All the others leave it out. A small change in an actinide's spin doesn't show that the coupling matters little.", "Few compounds of Pa have been made, so a missing competing phase is likelier than usual.", "A partly filled 5f shell has several states in r²SCAN, and a calculation can end in one that is up to 0.1 eV per atom above the lowest, with another gap and another ranking of the magnetic orders.", "The moments on uranium are the spins alone, without the orbital moment, which opposes the spin and is usually as large or larger. The real moments on uranium, and their order, may be quite different, or they may vanish.", "r²SCAN puts the filled 5f levels of uranium too high and the empty ones too low, so the real gap may be much wider than r²SCAN's, as it was by 1.5 to 2 eV in our tests of three dioxides.", "With spin–orbit coupling a gap in r²SCAN is usually too narrow, so it needn't be nearer the real one than the gap without."], "caution": "Some of these results are doubtful; see the notes after them.", "values": {"magnetic_order": "antiferromagnetic", "kind_of_order_is_decided_in_this_method": true, "net_moment_μB_per_formula_unit": 0.0, "site_moments_μB": {"U": [0.94, -0.94]}, "with_spin_orbit": {"sizes_of_spin_moments_μB": {"U": 0.87}}, "without_it_on_the_same_k_points": {"sizes_of_spin_moments_μB": {"U": 0.94}}, "list_of_orders": [{"order": "the ground state's order (spins opposed in all of the U–U pairs at 4.39 Å and 1/3 at 6.23 Å)", "energy_meV_per_magnetic_atom": -7.6}, {"order": "spins opposed in all of the U–U pairs at 4.39 Å and none at 6.23 Å", "energy_meV_per_magnetic_atom": -7.5}, {"order": "spins opposed in 2/3 of the U–U pairs at 4.39 Å and 5/9 at 6.23 Å", "energy_meV_per_magnetic_atom": -5.1}, {"order": "spins opposed in 2/3 of the U–U pairs at 4.39 Å and 2/3 at 6.23 Å", "energy_meV_per_magnetic_atom": -4.9}, {"order": "parallel spins", "energy_meV_per_magnetic_atom": 0}]}, "structure": {"cell": {"a": 6.223, "c": 7.622}, "sites": [["Cs", "1a", 0, 0, 0], ["Cs", "2d", "1/3", "2/3", 0.3327], ["Pa", "1b", 0, 0, 0.5], ["U", "2d", "1/3", "2/3", 0.8345], ["O", "3e", 0.5, 0, 0], ["O", "6i", 0.1676, 0.8324, 0.6679]], "relaxed_in": "r²SCAN", "starting_structure": "a calculated one from the Alexandria database"}, "ground_state": {"method": "r²SCAN", "program": "dft", "energy_above_hull_meV_per_atom": 2}, "notes_on_the_results": {"notes": ["By their coarse meshes of k-points, the list's energies can be several meV off.", "Spins are opposed in all of the U–U pairs at 4.39 Å and in 1/3 at 6.23 Å. The spins form alternating (001) layers, 2.5 to 5.1 Å apart. The pairs that O bridges at over 140° are U–O–U at 4.39 Å (180°), all opposed.", "This is the lowest state found from nine collinear starts. The list's distances and energies, per U, are from rougher runs with fewer k-points, on the structure relaxed from parallel spins. With the full k-points, and relaxed only where that promised a gain, this state lies 7.6 meV per U below parallel spins. Relaxing this order promised next to no gain, so its structure is the one to which the parallel start relaxed. The list leaves out further states, from −2.6 up."]}}